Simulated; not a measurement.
{"formula": "Fe4NiPd3", "space_group": "C2/m", "property": "electric field gradients and quadrupole couplings", "method": {"name": "r²SCAN", "program": "our DFT code", "known_error": "In our tests on 74 crystals, none a known magnet or with a U, 83 quadrupole couplings lay typically 10% from the measured ones, but small ones can be far off, and in four salts with nearly degenerate d orbitals Fe's Mössbauer splittings were mostly 1.6 to 3 times too large."}, "notes": ["The gradients are for atoms at rest. Vzz is the tensor's principal value of largest size. A coupling is the size of eQVzz/h, for the isotope's tabulated quadrupole moment Q (Stone, IAEA, INDC(NDS)-0833, 2021). A site's number counts its element's sites in the structure's order.", "The gradient at Ni is less sure than the known error says. In our repeats of gradients over 0.3 × 10²¹ V/m² that passed our other checks, our DFT code's and VASP's sizes differed by over a quarter at 17 of 48 sites of Ni and 12 of 44 of Ir, against 4% of all others.", "The gradients are those of the magnetic state, whose order, uneven filling of the orbitals or slight distortion can give a site a gradient or an asymmetry that the structure's symmetry forbids. Where it makes a site's atoms differ, the largest is given. An NQR line leaves out the hyperfine field of that order, which would split it.", "The remaining notes are on the crystal's structure and ground state.", "r²SCAN puts the magnetic metals Cr, Fe and Co too low in energy beside many of their compounds, so one that has been made can seem unstable, most of all where that element is among its competing phases.", "r²SCAN can give a metal moments that are too large, or that the real one lacks, and can choose the wrong order."], "caution": "Some of these results are doubtful; see the notes after them.", "structure": {"cell": {"a": 17.353, "b": 2.747, "c": 4.421, "beta": 94.98}, "sites": [["Fe", "4i", 0.2425, 0, 0.2457], ["Fe", "4i", 0.3792, 0, 0.8097], ["Ni", "2a", 0, 0, 0], ["Pd", "2d", 0, 0.5, 0.5], ["Pd", "4i", 0.1324, 0, 0.7005]], "relaxed_in": "r²SCAN", "starting_structure": "a calculated one from the Alexandria database"}, "values": {"sites": {"Fe1": {"Vzz_1e21_V_per_m2": 0.08, "asymmetry": 0.68}, "Fe2": {"Vzz_1e21_V_per_m2": 1.61, "asymmetry": 0.88}, "Ni": {"Vzz_1e21_V_per_m2": -4.83, "asymmetry": 0.25, "Vzz_axis": "at 63° to its shortest bond (to Fe)", "isotope": "61Ni", "quadrupole_coupling_size_MHz": 18.9, "highest_NQR_line_MHz": 9.55}, "Pd1": {"Vzz_1e21_V_per_m2": 4.51, "asymmetry": 0.72, "isotope": "105Pd", "quadrupole_coupling_size_MHz": 71.9, "highest_NQR_line_MHz": 19.9}, "Pd2": {"Vzz_1e21_V_per_m2": -2.15, "asymmetry": 0.13, "isotope": "105Pd", "quadrupole_coupling_size_MHz": 34.3, "highest_NQR_line_MHz": 10.3}}}, "ground_state": {"method": "r²SCAN", "program": "our DFT code", "energy_above_hull_meV_per_atom": 80, "magnetic_order": "ferromagnetic"}, "notes_on_the_results": {"notes": ["By Löwdin's projections, Ni's d orbitals hold 8.81 electrons, and dxy + dx²−y² − (dxz + dyz)/2 − dz² is −0.10, with z along the axis of Vzz. These counts move charge from anions to cations, so they compare only between sites with like neighbours, and to about 0.03 electron. A positive imbalance makes Vzz more positive, but uneven p orbitals, which aren't counted, often outweigh it.", "The gradient at Pd1 and Pd2 is what is left of large parts that cancel. In our repeats of gradients over 0.3 × 10²¹ V/m² that passed our other checks, our DFT code's and VASP's sizes differed by over a quarter at 3 of 36 sites of Pd and 12 of 55 of Pt.", "At Fe1, Fe2, Pd1 and Pd2, a coarser mesh of k-points may change the gradient by up to a quarter, or by 0.04 × 10²¹ V/m² where it is small.", "Where the asymmetry is near 1, Vzz's sign and axis say little."]}, "run_times": {"this_property": ["Our DFT code, r²SCAN single point with electric field gradients, 2 runs (8 atoms, spin-polarised): 1.7 min (1,728 k-points) and 3.4 min (4,320 k-points) on 16 vCPUs (AMD EPYC).", "Our DFT code, r²SCAN single point (8 atoms, 900 k-points, spin-polarised): 56 s on 16 vCPUs (AMD EPYC).", "Together these used 96 vCPU-minutes."]}}